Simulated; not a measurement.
{"formula": "MgRh2As", "space_group": "P4/mmm", "property": "plasma frequency and Fermi velocity", "method": {"name": "r²SCAN", "program": "The DFT code and BoltzTraP2 26.3.1", "known_error": "In our tests on 28 metals, its plasma frequencies missed the measured ones by 13% in the median and were mostly too high, most of all in the magnets Fe and FeSn, at 1.7 and 2.6 times the measured."}, "notes": ["BoltzTraP2 interpolated the bands from 315 irreducible k-points. The sums over the Fermi surface are at 300 K, without spin–orbit coupling. The plasma frequency is Drude's, unscreened. All electrons are taken to have one mean free path λ, which isn't calculated. Correlations that make electrons heavier are left out."], "values": {"plasma_frequency_eV": 5.85, "rms_fermi_velocity_1e5_m_per_s": 7.45, "resistivity_times_mean_free_path_1e-16_ohm_m2": 11.7, "lowest_plasma_frequency_eV": 5.0, "highest_plasma_frequency_eV": 7.24, "resistivity_times_mean_free_path_along_best_axis_1e-16_ohm_m2": 7.56, "resistivity_times_mean_free_path_along_worst_axis_1e-16_ohm_m2": 16.1}, "structure": {"cell": {"a": 4.09, "c": 3.41}, "sites": [["Mg", "1a", 0, 0, 0], ["Rh", "2e", 0, 0.5, 0.5], ["As", "1c", 0.5, 0.5, 0]], "relaxed_in": "r²SCAN", "starting_structure": "a calculated one from the Alexandria database"}, "ground_state": {"method": "r²SCAN", "program": "dft", "energy_above_hull_meV_per_atom": 119, "magnetic_order": "none"}, "notes_on_the_results": {"notes": ["The plasma frequency is 5.00 eV in the ab plane and 7.24 along c, with a root mean square of 5.85. On their own k-mesh, these sums have 0.34 states per eV and atom at the Fermi level.", "The resistivity times λ is 16.1 × 10⁻¹⁶ Ω m² in the ab plane and 7.56 along c, with a harmonic mean of 11.7."]}, "run_times": {"this_property": ["r²SCAN single point with band energies, 3 runs (4 atoms, 768 k-points): from 8 s (bands at 135 k-points) to 26 s (bands at 320 k-points) on 4 vCPUs, summing to 44 s.", "BoltzTraP2, band interpolation and Boltzmann transport, 2 runs (4 atoms, 4 bands): 10 s (135 irreducible k-points) and 10 s (315 irreducible k-points) on 4 vCPUs (AMD EPYC).", "Together these used 4.3 vCPU-minutes."]}}